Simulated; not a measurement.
{"formula": "Cs6Au2Br3Cl", "space_group": "C2/m", "property": "relaxed structure and formation energy", "method": {"name": "r²SCAN+rVV10", "program": "our DFT code"}, "notes": ["A learned potential took the relaxation's first steps, and DFT finished it. No distortion of lower symmetry was looked for, except any that an order of spins or orbitals brings, so the crystal may be unstable against one.", "The values with spin–orbit coupling rest on a further run, with no atom moved. All the others leave it out. In our tests on six compounds, our DFT code and VASP differed by 0.01 eV per atom on average in the coupling's effect on the formation energy.", "The hull is built from a list of measured and predicted phases of these elements, in the same method. Most of those were relaxed by a learned potential and then loosely by DFT, which in a few left the potential's cell as it was.", "In our tests the cohesive energies of 22 transition metals missed by 0.4 eV per atom on average, and a compound carries its elements' errors in proportion.", "A label such as Cs1 counts that element's sites, in the structure's order.", "The formation energy is relative to bcc Cs, fcc Au, solid Br₂ and Cl₂ molecules.", "Our list of phases has no other structure of this formula, so none was compared.", "In our tests on compounds of Rh, Ir, Pd, Pt or Au with oxygen or a halogen, the gap in r²SCAN+rVV10 was typically 30 to 50% narrower than HSE06's, which may itself be too wide."], "values": {"formation_energy_eV_per_atom": -1.46, "energy_above_hull_meV_per_atom": 67, "cohesive_energy_eV_per_atom": 2.96, "band_gap_eV": 3.47, "gap_is_direct": false, "least_direct_gap_eV": 3.56, "density_g_per_cm3": 4.45, "volume_Å3_per_atom": 45.6, "magnetic_order": "none", "formation_energy_with_spin_orbit_eV_per_atom": -1.438, "band_gap_with_spin_orbit_eV": 3.42, "least_direct_gap_with_spin_orbit_eV": 3.51, "dimensions_of_bonding": 3, "is_polar": false, "nearest_neighbours_Å": {"Cs–Cl": 3.5, "Cs–Au": 3.57, "Cs–Br": 3.58}, "neighbours": {"Cs1": "1 Cl at 3.50 Å, 2 Au at 3.57 Å and 3 Br (2 at 3.58 and 1 at 3.62 Å) [CsClBr₃, with angles of 88, 90, 91 and 179°]", "Cs2": "3 Au at 3.57 Å and 3 Br at 3.58 Å", "Cs3": "2 Cl at 3.51 Å, 1 Au at 3.57 Å and 3 Br (1 at 3.60 and 2 at 3.64 Å)", "Au": "6 Cs at 3.57 Å [octahedron]", "Br1": "6 Cs (2 at 3.58 and 4 at 3.64 Å) [BrCs₆ octahedron]", "Br2": "6 Cs (4 at 3.58, 1 at 3.60 and 1 at 3.62 Å) [BrCs₆ octahedron]", "Cl": "6 Cs (2 at 3.50 and 4 at 3.51 Å) [ClCs₆ octahedron]"}, "lowest_mixture_of_other_formulas": [{"formula": "CsBr", "space_group": "Pm-3m", "share_of_atoms": 0.5, "formation_energy_eV_per_atom": -2.06, "structure_is_from": "the Materials Project"}, {"formula": "CsAu", "space_group": "Cmcm", "share_of_atoms": 0.333, "formation_energy_eV_per_atom": -0.321, "structure_is_from": "Alexandria"}, {"formula": "CsCl", "space_group": "Pm-3m", "share_of_atoms": 0.167, "formation_energy_eV_per_atom": -2.341, "structure_is_from": "the Materials Project"}], "energy_above_that_mixture_meV_per_atom": 67}, "structure": {"cell": {"a": 22.041, "b": 5.038, "c": 10.136, "beta": 103.49}, "sites": [["Cs", "4i", 0.1632, 0, 0.5842], ["Cs", "4i", 0.1668, 0, 0.0851], ["Cs", "4i", 0.4999, 0, 0.7411], ["Au", "4i", 0.3335, 0, 0.1648], ["Br", "2a", 0, 0, 0], ["Br", "4i", 0.332, 0, 0.6636], ["Cl", "2c", 0, 0, 0.5]], "relaxed_in": "r²SCAN+rVV10", "before_relaxation": {"source": "a calculated one from the Alexandria database", "space_group": "C2/m", "cell": {"a": 22.66, "b": 5.179, "c": 10.43, "beta": 103.36}, "sites": [["Cs", "4i", 0.1635, 0, 0.5806], ["Cs", "4i", 0.1656, 0, 0.0855], ["Cs", "4i", 0.4993, 0, 0.741], ["Au", "4i", 0.3339, 0, 0.1673], ["Br", "2a", 0, 0, 0], ["Br", "4i", 0.3327, 0, 0.6649], ["Cl", "2c", 0, 0, 0.5]]}}, "notes_on_the_results": {"notes": ["The CsAu in the mixture lies 4 meV per atom below a measured form, which is in space group Pm-3m (COD 1517937).", "No moments survive from a start with parallel spins.", "The band gap is indirect, from the zone-boundary point k = (0.5, 0.5, −0.5) to the zone-boundary point k = (1, 0, −0.5). The least direct gap lies at the zone-boundary point k = (1, 0, −0.5). Here k is in the reciprocal axes of the conventional cell."], "on_the_method": {"known_error": "On compounds with a large volume per atom in our tests, it missed measured formation enthalpies by 0.06 eV per atom and volumes by 1.7% on average. Its competing phases and elements may have used any of our builds. Put on one zero, their energies agreed within 0.13 meV per atom in nine of ten, but about one magnetic run in fifty ended in another state."}}, "run_times": {"relaxation_and_ground_state": ["The learned potential PET-MAD, first guess at the structure, which DFT may not use (12 atoms): 10 s on 4 vCPUs (AMD EPYC).", "Our DFT code, r²SCAN+rVV10 single point (12 atoms, 25 k-points, spin-polarised): 12 s on 16 vCPUs (Intel Xeon).", "Our DFT code, r²SCAN+rVV10 single point (12 atoms, 15 k-points): 13 s on 4 vCPUs (Intel Xeon).", "Our DFT code, r²SCAN+rVV10 relaxation, 2 runs (12 atoms): 13 s (80 k-points, 2 steps) and 15 s (25 k-points, 6 steps) on 16 vCPUs (Intel Xeon).", "Our DFT code, r²SCAN+rVV10 single point with band energies, 3 runs (12 atoms, 25 k-points): from 14 s (bands at 50 k-points) to 18 s (bands at 22 k-points) on 16 vCPUs (Intel Xeon), summing to 48 s.", "Our DFT code, r²SCAN+rVV10+SOC single point with band energies (12 atoms, 15 k-points, bands at 10 k-points): 9 s on 16 vCPUs (AMD EPYC).", "Together these used 27 vCPU-minutes."]}}